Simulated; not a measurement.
{"film": "amorphous SiBCN with 8% H", "gas": "NH₃", "bond": "Si–N", "reaction": "Si–N + NH₃ → Si–NH₂ + H–N", "method": "Plane-wave PAW DFT in VASP 6.6.1, at Γ, in fixed periodic cells with one molecule and no spin. The learned potential PET-MAD, with D3(BJ), proposed paths from each bond's roomiest sides, chose the bonds that DFT repeats, and chose the optimiser's steps. r²SCAN+rVV10 converged every minimum and saddle on its own forces at 400 eV, and relaxed down both sides of each saddle. Vibrations, and the energies that an outcome or a doubt quotes, are also at those settings. The other energies are single points at those structures, at 600 eV and with harder PAW datasets for most non-metals, in r²SCAN+rVV10, r²SCAN, rev-vdW-DF2 and PBE0-D3(BJ), of which the last three may prefer other structures. The top and the products were also tried as a triplet and with opposed spins, in r²SCAN+rVV10.", "cells": "The film is modelled by 5 periodic cells, with no surface, which were chosen from 12 for a low energy and a wide gap. Each was built from chosen groups, with no dangling bond, by Wooten, Winer and Weaire's bond switching on our own rough springs, at a chosen 2.3 g/cm³, so its chemistry is assumed, and a deposited film has more defects. The learned potential PET-MAD-S 1.6 then relaxed each, with or without a brief anneal, and kept whichever of 20 or more local disturbances lowered it, and r²SCAN+rVV10 relaxed it to zero stress. Relaxing them broke a few bonds in four of the five, so their gaps and their easiest reactions may be those of defects. This record uses 3 of them, with their atoms relaxed again in VASP.", "atoms_in_a_cell": {"Si": 28, "B": 24, "N": 54, "C": 8, "H": 10}, "check_against_measurements": "These reactions missed our check against the literature, which is thin, and covers only H₂O and H₂ at Si–O, Ge–O, Si–Si and Si–N. With zero-point energies, r²SCAN+rVV10's lowest energies of reaction were 0.5 to 1.6 eV under four measured enthalpies, in silica, a sodium silicate and amorphous silicon, with one sign right. That mean error of 1.1 eV, or 530% of their size, misses both our first mark of 35% and the looser 0.3 eV that replaced it. Looking afterwards, we found each measured value between our lowest and typical ones, so these quickly made cells' most strained bonds are probably weaker than those that such measurements see. Only two of three measured orders were right, as H₂ came out harder to free from silicon than from its nitride. Two barriers met their mark of 25% on average, which says little: H₂'s release from silicon was 36% too high, and SiO₂'s typical barrier for H₂O matched a value that a model only extrapolates from the growth of cracks.", "known_errors": "In 14 such reactions of small molecules, all four functionals put the top too low against CCSD(T), by 0.16 to 0.23 eV on average (12 to 18%). So their agreement doesn't bound the error, and a rate may be 10³ to 10⁴ times too high at 25 °C, though tunnelling would raise the true one. Their energies of reaction were 0.03 to 0.05 eV off (4 to 8%). At 26 bonds in films, none of them a sulphide or selenide, our second DFT code agreed in r²SCAN+rVV10 to about 0.01 eV (1 to 2%). So did a 2×2×2 mesh, but for In₂O₃ and silicon's Si–Si, where it was 0.05 to 0.08 eV higher (3 to 13%). The search can miss the molecule's lowest pose near a bond, which leaves a barrier too low. The rest is by the learned potential. In a cell twice as wide, tops moved by 0.05 eV on average (3%) and products by 0.08 eV (13%), mostly down. The choice of random bonds leaves a typical value unsure by about 0.2 eV (11% of a top, and 27% of an energy of reaction), and a lowest value depends on these cells' few most strained bonds. In eight cases of silicon's compounds with no metal, a search with twice the effort moved no lowest or median top or energy of reaction by over 0.07 eV (7% of their mean size).", "definitions": "The molecule H–Y splits across one of the film's bonds M–X, to give M–Y and X–H. Here M is Si, X is N, and Y is the molecule's N. Energies over the free gas include the strain of making room in a cell of fixed volume, which a surface would spare, and which can outweigh the bonds' own energies in a dense film or for a large molecule. The molecule reacts alone, inside the film. A second molecule, a surface, a charge or a radical can lower the barrier greatly. Other reactions, as where H goes to an atom that isn't bonded to M, weren't searched, and may be easier or end lower. These products too may lie lower once they have moved further apart. The top is the path's highest saddle, and the barrier counts from the lowest minimum found before it, which is usually the intact molecule near the bond or bound to M. Its way through the film to that minimum isn't included, and may be the slower step. The potential also proposed other forms of the molecule and of the products near the path's two ends, and the ways between those and the path weren't followed. The energy of reaction is that of the products' lowest form found. Where the film relaxed lower once the gas was taken away, energies count from that. Rates are for one bond, by harmonic transition-state theory, with no tunnelling or back reaction. Only the molecule, M, X and X's own H vibrate, none more softly than 60 cm⁻¹. A prefactor goes with the barrier as given, and so holds the zero-point term. The rate at 1 bar is the rate once there times the chance that a molecule is there, in equilibrium with an ideal gas, and free energies have each gas at 1 bar. The film needn't last at these temperatures.", "search": "The cells have 284 such bonds. The potential searched 24 at random, and 24 more whose tops or products were their cell's lowest in a quicker look at the rest. At the random ones it found a saddle at 14, other bonds reacting too or instead at 8 and products that didn't last at 2. Those counts aren't DFT's.", "summary_eV": {"the lowest top over the free gas": {"r²SCAN+rVV10": -0.75, "r²SCAN": -0.49, "rev-vdW-DF2": -0.59, "PBE0-D3(BJ)": -0.74}, "the barrier at the bond with the lowest top": {"r²SCAN+rVV10": 0.66, "r²SCAN": 0.64, "rev-vdW-DF2": 0.73, "PBE0-D3(BJ)": 0.64}, "the lowest energy of reaction": {"r²SCAN+rVV10": -1.71, "r²SCAN": -1.48, "rev-vdW-DF2": -1.41, "PBE0-D3(BJ)": -1.77}, "a typical top over the free gas": {"r²SCAN+rVV10": 3.49, "r²SCAN": 3.8, "rev-vdW-DF2": 3.4, "PBE0-D3(BJ)": 3.28, "note": "It's over 3 bonds. The potential found a path of this reaction's own at only 14 of 24 random bonds. M and X stay bonded at 3 of them."}, "a typical barrier": {"r²SCAN+rVV10": 2.68, "r²SCAN": 2.7, "rev-vdW-DF2": 2.55, "PBE0-D3(BJ)": 2.6, "note": "It's over 3 bonds. The potential found a path of this reaction's own at only 14 of 24 random bonds. M and X stay bonded at 3 of them."}, "a typical energy of reaction": {"r²SCAN+rVV10": 2.68, "r²SCAN": 2.98, "rev-vdW-DF2": 2.61, "PBE0-D3(BJ)": 2.47, "note": "It's over 3 bonds. The potential found a path of this reaction's own at only 14 of 24 random bonds. M and X stay bonded at 3 of them. "}}, "methods_agree_on": {"the sign of the lowest energy of reaction": true, "the sign of a typical energy of reaction": true, "the order of the bonds' tops": false, "the order of their energies of reaction": true}, "bonds": [{"cell": 1, "atoms_M_and_X": [4, 94], "chosen_for": "a low top", "outcome": "The path has one saddle. M and X stay bonded in the products.", "over_the_free_gas_and_the_bare_film_eV": {"before the top": {"r²SCAN+rVV10": -1.88, "r²SCAN": -1.61, "rev-vdW-DF2": -1.7, "PBE0-D3(BJ)": -1.94}, "top": {"r²SCAN+rVV10": -0.4, "r²SCAN": -0.13, "rev-vdW-DF2": -0.29, "PBE0-D3(BJ)": -0.4}, "products": {"r²SCAN+rVV10": -0.97, "r²SCAN": -0.71, "rev-vdW-DF2": -0.77, "PBE0-D3(BJ)": -1.02}}, "barrier_eV": {"r²SCAN+rVV10": 1.48, "r²SCAN": 1.48, "rev-vdW-DF2": 1.41, "PBE0-D3(BJ)": 1.54}, "r²SCAN+rVV10": {"zero-point_energies_to_add_eV": {"before the top": 0.15, "top": 0.0, "products": 0.13}, "top's_imaginary_wavenumber_with_the_rest_of_the_film_held_per_cm": 1414, "bare_film": {"M's_neighbours_Å": "N 1.71, N 1.71, C 1.77", "X's_neighbours_Å": "Si 1.71, Si 1.79, Si 1.81", "angles_at_X_from_M_degrees": [112, 114], "distances_Å": {"M–X": 1.71}, "Bader_charges": {"M": 2.78, "X": -2.3}, "gap_at_Γ_eV": {"r²SCAN+rVV10": 2.67, "PBE0-D3(BJ)": 4.09}}, "before the top": {"distances_Å": {"M–X": 1.75, "M–Y": 1.86, "Y–H": 1.02, "X–H": 2.77}, "Bader_charges": {"M": 2.98, "X": -2.3, "Y": -1.49, "H": 0.44}, "Y's_neighbours_Å": "H 1.02, H 1.03, H 1.06, Si 1.86", "gap_at_Γ_eV": {"r²SCAN+rVV10": 2.56, "PBE0-D3(BJ)": 4.01}}, "top": {"distances_Å": {"M–X": 1.86, "M–Y": 1.81, "Y–H": 1.39, "X–H": 1.29}, "Bader_charges": {"M": 2.94, "X": -2.14, "Y": -1.56, "H": 0.47}, "gap_at_Γ_eV": {"r²SCAN+rVV10": 2.62, "PBE0-D3(BJ)": 4.05}}, "products": {"distances_Å": {"M–X": 1.91, "M–Y": 1.73, "Y–H": 2.24, "X–H": 1.04}, "Bader_charges": {"M": 2.96, "X": -1.98, "Y": -1.67, "H": 0.43}, "Y's_neighbours_Å": "H 1.02, H 1.02, Si 1.73", "gap_at_Γ_eV": {"r²SCAN+rVV10": 2.63, "PBE0-D3(BJ)": 4.08}}, "atoms_about_M_at_the_top_Å": "Si(M) 0.00 0.00 0.00; N -0.78 -0.10 1.53; C 0.01 -1.56 -0.89; N(Y) -0.82 1.48 -0.64; N(X) 1.44 1.16 0.16; H(H) 0.39 1.88 -0.09; H -1.75 1.60 -0.26; H -0.83 1.60 -1.65; B 0.55 -1.44 -2.19; B -0.44 0.73 2.68; Si -1.80 -1.51 1.73; Si 2.33 1.28 -1.43; Si 2.20 1.51 1.81; N 0.96 1.05 2.95; N 2.98 -0.28 -1.34; N 1.16 1.59 -2.78; H 1.64 3.64 1.08; N 2.44 3.17 1.50", "rates": {"25 °C": {"log10_prefactor_per_s": 15.2, "log10_rate_once_there_per_s": -9.7, "log10_rate_at_1_bar_per_s": -9.7, "its_range_over_the_methods": [-10.8, -8.6], "free_energy_of_reaction_eV": -0.37}, "400 °C": {"log10_prefactor_per_s": 14.2, "log10_rate_once_there_per_s": 3.1, "log10_rate_at_1_bar_per_s": 3.1, "its_range_over_the_methods": [2.6, 3.6], "free_energy_of_reaction_eV": 0.28}, "900 °C": {"log10_prefactor_per_s": 13.9, "log10_rate_once_there_per_s": 7.6, "log10_rate_at_1_bar_per_s": 6.4, "its_range_over_the_methods": [5.2, 6.4], "free_energy_of_reaction_eV": 1.11}}}}, {"cell": 2, "atoms_M_and_X": [12, 76], "chosen_for": "a low top and low products", "outcome": "The path has one saddle.", "over_the_free_gas_and_the_bare_film_eV": {"before the top": {"r²SCAN+rVV10": -1.41, "r²SCAN": -1.14, "rev-vdW-DF2": -1.31, "PBE0-D3(BJ)": -1.38}, "top": {"r²SCAN+rVV10": -0.75, "r²SCAN": -0.49, "rev-vdW-DF2": -0.59, "PBE0-D3(BJ)": -0.74}, "products": {"r²SCAN+rVV10": -1.71, "r²SCAN": -1.48, "rev-vdW-DF2": -1.41, "PBE0-D3(BJ)": -1.77}}, "barrier_eV": {"r²SCAN+rVV10": 0.66, "r²SCAN": 0.64, "rev-vdW-DF2": 0.73, "PBE0-D3(BJ)": 0.64}, "r²SCAN+rVV10": {"zero-point_energies_to_add_eV": {"before the top": 0.14, "top": 0.13, "products": 0.12}, "top's_imaginary_wavenumber_with_the_rest_of_the_film_held_per_cm": 222, "bare_film": {"M's_neighbours_Å": "N 1.73, N 1.76, N 1.79, N 1.84", "X's_neighbours_Å": "Si 1.74, Si 1.84, Si 1.84", "angles_at_X_from_M_degrees": [108, 129], "distances_Å": {"M–X": 1.84}, "Bader_charges": {"M": 3.05, "X": -2.28}, "gap_at_Γ_eV": {"r²SCAN+rVV10": 2.74, "PBE0-D3(BJ)": 4.3}}, "before the top": {"distances_Å": {"M–X": 1.9, "M–Y": 2.05, "Y–H": 1.03, "X–H": 2.95}, "Bader_charges": {"M": 3.07, "X": -2.27, "Y": -1.35, "H": 0.46}, "Y's_neighbours_Å": "H 1.03, H 1.03, H 1.03, Si 2.05", "gap_at_Γ_eV": {"r²SCAN+rVV10": 2.82, "PBE0-D3(BJ)": 4.39}}, "top": {"distances_Å": {"M–X": 2.88, "M–Y": 1.91, "Y–H": 1.04, "X–H": 2.01}, "Bader_charges": {"M": 3.06, "X": -2.21, "Y": -1.46, "H": 0.52}, "gap_at_Γ_eV": {"r²SCAN+rVV10": 2.76, "PBE0-D3(BJ)": 4.32}}, "products": {"distances_Å": {"M–X": 3.23, "M–Y": 1.72, "Y–H": 1.93, "X–H": 1.02}, "Bader_charges": {"M": 3.1, "X": -2.03, "Y": -1.64, "H": 0.47}, "Y's_neighbours_Å": "H 1.01, H 1.01, Si 1.72", "gap_at_Γ_eV": {"r²SCAN+rVV10": 2.85, "PBE0-D3(BJ)": 4.41}}, "atoms_about_M_at_the_top_Å": "Si(M) 0.00 0.00 0.00; N 0.60 -1.42 0.75; N -0.47 -0.61 -1.55; N -0.92 0.72 1.32; N(Y) 0.69 1.60 -0.78; H(H) 1.69 1.40 -0.89; H -0.50 0.00 -2.37; H 0.67 2.41 -0.14; H 0.25 1.88 -1.67; B 0.49 -1.25 2.21; B -1.53 -0.12 2.43; N(X) 2.69 0.74 0.73; N 1.11 2.70 2.05; Si 3.17 -0.59 1.68; H 3.63 -0.11 -0.73; N 3.08 -1.98 0.66; Si 2.70 2.08 1.71; N 4.15 -0.77 -1.34; N 3.21 1.53 3.26; H 4.01 3.12 0.13; N 3.64 3.41 1.04; N 4.82 -0.65 2.23", "rates": {"25 °C": {"log10_prefactor_per_s": 12.7, "log10_rate_once_there_per_s": 1.5, "log10_rate_at_1_bar_per_s": 1.5, "its_range_over_the_methods": [0.4, 1.8], "free_energy_of_reaction_eV": -1.13}, "400 °C": {"log10_prefactor_per_s": 12.6, "log10_rate_once_there_per_s": 7.7, "log10_rate_at_1_bar_per_s": 7.7, "its_range_over_the_methods": [7.1, 7.8], "free_energy_of_reaction_eV": -0.5}, "900 °C": {"log10_prefactor_per_s": 12.6, "log10_rate_once_there_per_s": 9.8, "log10_rate_at_1_bar_per_s": 7.3, "its_range_over_the_methods": [6.2, 7.3], "free_energy_of_reaction_eV": 0.3}}}}, {"cell": 2, "atoms_M_and_X": [17, 77], "chosen_for": "being typical", "outcome": "The path has one saddle. The products' lowest form is 0.16 eV under the path's own end. M and X stay bonded in the products.", "over_the_free_gas_and_the_bare_film_eV": {"before the top": {"r²SCAN+rVV10": 0.37, "r²SCAN": 0.67, "rev-vdW-DF2": 0.43, "PBE0-D3(BJ)": 0.17}, "top": {"r²SCAN+rVV10": 2.27, "r²SCAN": 2.58, "rev-vdW-DF2": 2.2, "PBE0-D3(BJ)": 2.12}, "products": {"r²SCAN+rVV10": 1.63, "r²SCAN": 1.94, "rev-vdW-DF2": 1.58, "PBE0-D3(BJ)": 1.41}}, "barrier_eV": {"r²SCAN+rVV10": 1.9, "r²SCAN": 1.91, "rev-vdW-DF2": 1.77, "PBE0-D3(BJ)": 1.95}, "r²SCAN+rVV10": {"zero-point_energies_to_add_eV": {"before the top": 0.18, "top": 0.02, "products": 0.14}, "top's_imaginary_wavenumber_with_the_rest_of_the_film_held_per_cm": 960, "bare_film": {"M's_neighbours_Å": "N 1.72, N 1.74, N 1.74, N 1.75", "X's_neighbours_Å": "B 1.51, Si 1.69, Si 1.74", "angles_at_X_from_M_degrees": [116, 121], "distances_Å": {"M–X": 1.74}, "Bader_charges": {"M": 3.1, "X": -2.31}, "gap_at_Γ_eV": {"r²SCAN+rVV10": 2.74, "PBE0-D3(BJ)": 4.3}}, "before the top": {"distances_Å": {"M–X": 1.79, "M–Y": 1.99, "Y–H": 1.02, "X–H": 2.65}, "Bader_charges": {"M": 3.12, "X": -2.3, "Y": -1.37, "H": 0.47}, "Y's_neighbours_Å": "H 1.02, H 1.02, H 1.02, Si 1.99", "other_bonds_changed": {"made": {"B–N": 1}}, "gap_at_Γ_eV": {"r²SCAN+rVV10": 2.75, "PBE0-D3(BJ)": 4.27}}, "top": {"distances_Å": {"M–X": 1.95, "M–Y": 1.84, "Y–H": 1.47, "X–H": 1.19}, "Bader_charges": {"M": 3.11, "X": -2.13, "Y": -1.49, "H": 0.49}, "other_bonds_changed": {"made": {"B–N": 1}}, "gap_at_Γ_eV": {"r²SCAN+rVV10": 2.67, "PBE0-D3(BJ)": 4.19}}, "products": {"distances_Å": {"M–X": 1.99, "M–Y": 1.77, "Y–H": 3.58, "X–H": 1.06}, "Bader_charges": {"M": 3.1, "X": -2.08, "Y": -1.57, "H": 0.48}, "Y's_neighbours_Å": "H 1.01, H 1.01, Si 1.77", "other_bonds_changed": {"made": {"B–N": 1}}, "gap_at_Γ_eV": {"r²SCAN+rVV10": 2.57, "PBE0-D3(BJ)": 4.08}}, "atoms_about_M_at_the_top_Å": "Si(M) 0.00 0.00 0.00; N -0.35 1.58 -0.69; N 1.11 -0.69 1.18; N -1.38 0.28 1.17; N(Y) 1.24 -0.35 -1.32; N(X) -0.81 -1.49 -0.96; H(H) 0.03 -1.09 -1.70; H -1.15 2.06 -0.28; H 1.90 -1.09 -1.11; H 1.80 0.38 -1.71; B -0.12 -2.82 -0.61; Si 1.14 0.13 2.68; B -2.66 -0.26 1.23; Si 0.41 2.36 -1.99; Si -2.37 -1.34 -1.69; N 0.16 -3.27 0.74; N 0.58 1.20 -3.33; H 3.72 0.01 -0.55; N 0.76 -3.38 -1.56; N -2.39 -0.20 -3.03; H 0.77 -2.99 -2.51; Si -0.83 0.08 -3.92; N 0.07 -1.29 -4.18; N -2.94 -2.86 -2.21; N 3.19 -0.52 -3.43", "rates": {"25 °C": {"log10_prefactor_per_s": 15.5, "log10_rate_once_there_per_s": -16.7, "log10_rate_at_1_bar_per_s": -33.9, "its_range_over_the_methods": [-39.1, -31.3], "free_energy_of_reaction_eV": 2.24}, "400 °C": {"log10_prefactor_per_s": 14.2, "log10_rate_once_there_per_s": -0.1, "log10_rate_at_1_bar_per_s": -12.6, "its_range_over_the_methods": [-14.9, -11.5], "free_energy_of_reaction_eV": 2.9}, "900 °C": {"log10_prefactor_per_s": 13.8, "log10_rate_once_there_per_s": 5.6, "log10_rate_at_1_bar_per_s": -5.2, "its_range_over_the_methods": [-6.5, -4.5], "free_energy_of_reaction_eV": 3.75}}}}, {"cell": 3, "atoms_M_and_X": [26, 81], "chosen_for": "being typical", "outcome": "The path has one saddle. M and X stay bonded in the products.", "over_the_free_gas_and_the_bare_film_eV": {"before the top": {"r²SCAN+rVV10": -0.65, "r²SCAN": -0.39, "rev-vdW-DF2": -0.64, "PBE0-D3(BJ)": -0.62}, "top": {"r²SCAN+rVV10": 4.05, "r²SCAN": 4.35, "rev-vdW-DF2": 3.9, "PBE0-D3(BJ)": 3.96}, "products": {"r²SCAN+rVV10": 3.74, "r²SCAN": 4.04, "rev-vdW-DF2": 3.64, "PBE0-D3(BJ)": 3.62}}, "barrier_eV": {"r²SCAN+rVV10": 4.7, "r²SCAN": 4.74, "rev-vdW-DF2": 4.54, "PBE0-D3(BJ)": 4.58}, "r²SCAN+rVV10": {"zero-point_energies_to_add_eV": {"before the top": 0.05, "top": 0.02, "products": 0.12}, "top's_imaginary_wavenumber_with_the_rest_of_the_film_held_per_cm": 668, "bare_film": {"M's_neighbours_Å": "N 1.67, N 1.71, N 1.73, N 1.75", "X's_neighbours_Å": "Si 1.74, Si 1.75, Si 1.76", "angles_at_X_from_M_degrees": [99, 125], "distances_Å": {"M–X": 1.75}, "Bader_charges": {"M": 3.11, "X": -2.32}, "gap_at_Γ_eV": {"r²SCAN+rVV10": 2.25, "PBE0-D3(BJ)": 3.82}}, "before the top": {"distances_Å": {"M–X": 1.75, "M–Y": 4.3, "Y–H": 1.02, "X–H": 4.33}, "Bader_charges": {"M": 3.11, "X": -2.32, "Y": -1.18, "H": 0.41}, "Y's_neighbours_Å": "H 1.02, H 1.02, H 1.02", "gap_at_Γ_eV": {"r²SCAN+rVV10": 2.27, "PBE0-D3(BJ)": 3.84}}, "top": {"distances_Å": {"M–X": 1.87, "M–Y": 1.93, "Y–H": 1.68, "X–H": 1.13}, "Bader_charges": {"M": 3.11, "X": -2.09, "Y": -1.49, "H": 0.4}, "gap_at_Γ_eV": {"r²SCAN+rVV10": 2.19, "PBE0-D3(BJ)": 3.78}}, "products": {"distances_Å": {"M–X": 1.85, "M–Y": 1.83, "Y–H": 2.64, "X–H": 1.03}, "Bader_charges": {"M": 3.12, "X": -2.0, "Y": -1.56, "H": 0.38}, "Y's_neighbours_Å": "H 1.01, H 1.02, Si 1.83", "gap_at_Γ_eV": {"r²SCAN+rVV10": 2.2, "PBE0-D3(BJ)": 3.79}}, "atoms_about_M_at_the_top_Å": "Si(M) 0.00 0.00 0.00; N -0.10 0.45 1.65; N -0.43 -0.66 -1.56; H(H) 1.21 -1.33 -0.24; N -0.29 1.75 -0.49; N(X) 1.82 -0.38 -0.21; N(Y) -0.16 -1.84 0.57; H -0.76 2.29 0.23; H -1.87 -1.28 0.93; B -1.50 0.50 1.97; B 0.69 -1.54 -2.01; H -0.43 -2.60 -0.04; H -0.05 -2.18 1.52; N -2.39 -0.54 1.42; Si 2.20 0.45 -1.79; B 0.57 2.52 -1.34; Si 2.68 -1.50 0.89; N 1.71 -0.83 -2.83; N 2.05 -1.22 2.50; N 0.92 -2.98 -1.89; N 2.47 -3.08 0.13; B 2.12 -3.49 -1.22; C 3.91 1.09 -1.62; N 4.36 -1.52 0.77", "rates": {"25 °C": {"log10_prefactor_per_s": 11.2, "log10_rate_once_there_per_s": -68.2, "log10_rate_at_1_bar_per_s": -68.2, "its_range_over_the_methods": [-69.4, -65.5], "free_energy_of_reaction_eV": 4.33}, "400 °C": {"log10_prefactor_per_s": 10.5, "log10_rate_once_there_per_s": -24.7, "log10_rate_at_1_bar_per_s": -25.9, "its_range_over_the_methods": [-28.1, -24.8], "free_energy_of_reaction_eV": 4.97}, "900 °C": {"log10_prefactor_per_s": 10.3, "log10_rate_once_there_per_s": -9.9, "log10_rate_at_1_bar_per_s": -12.7, "its_range_over_the_methods": [-14.0, -12.1], "free_energy_of_reaction_eV": 5.79}}}}, {"cell": 3, "atoms_M_and_X": [28, 77], "chosen_for": "being typical", "outcome": "The path has one saddle. M and X stay bonded in the products.", "over_the_free_gas_and_the_bare_film_eV": {"before the top": {"r²SCAN+rVV10": 2.71, "r²SCAN": 2.99, "rev-vdW-DF2": 2.73, "PBE0-D3(BJ)": 2.49}, "top": {"r²SCAN+rVV10": 4.15, "r²SCAN": 4.46, "rev-vdW-DF2": 4.09, "PBE0-D3(BJ)": 3.77}, "products": {"r²SCAN+rVV10": 2.68, "r²SCAN": 2.98, "rev-vdW-DF2": 2.61, "PBE0-D3(BJ)": 2.38}}, "barrier_eV": {"r²SCAN+rVV10": 1.45, "r²SCAN": 1.46, "rev-vdW-DF2": 1.35, "PBE0-D3(BJ)": 1.28}, "r²SCAN+rVV10": {"zero-point_energies_to_add_eV": {"before the top": 0.22, "top": 0.07, "products": 0.18}, "top's_imaginary_wavenumber_with_the_rest_of_the_film_held_per_cm": 1428, "bare_film": {"M's_neighbours_Å": "N 1.67, N 1.81, N 1.85, C 1.87", "X's_neighbours_Å": "Si 1.67, Si 1.70, Si 1.76", "angles_at_X_from_M_degrees": [124, 140], "distances_Å": {"M–X": 1.67}, "Bader_charges": {"M": 2.98, "X": -2.33}, "gap_at_Γ_eV": {"r²SCAN+rVV10": 2.25, "PBE0-D3(BJ)": 3.82}}, "before the top": {"distances_Å": {"M–X": 1.68, "M–Y": 1.8, "Y–H": 1.05, "X–H": 2.97}, "Bader_charges": {"M": 3.03, "X": -2.31, "Y": -1.48, "H": 0.48}, "Y's_neighbours_Å": "H 1.01, H 1.01, H 1.05, Si 1.80", "gap_at_Γ_eV": {"r²SCAN+rVV10": 2.34, "PBE0-D3(BJ)": 3.92}}, "top": {"distances_Å": {"M–X": 1.74, "M–Y": 1.81, "Y–H": 1.27, "X–H": 1.38}, "Bader_charges": {"M": 2.99, "X": -2.2, "Y": -1.5, "H": 0.48}, "other_bonds_changed": {"made": {"B–N": 1}}, "gap_at_Γ_eV": {"r²SCAN+rVV10": 2.32, "PBE0-D3(BJ)": 3.89}}, "products": {"distances_Å": {"M–X": 1.76, "M–Y": 1.73, "Y–H": 2.78, "X–H": 1.05}, "Bader_charges": {"M": 3.02, "X": -2.06, "Y": -1.58, "H": 0.45}, "Y's_neighbours_Å": "H 1.01, H 1.01, Si 1.73", "other_bonds_changed": {"made": {"B–N": 1}}, "gap_at_Γ_eV": {"r²SCAN+rVV10": 2.31, "PBE0-D3(BJ)": 3.88}}, "atoms_about_M_at_the_top_Å": "Si(M) 0.00 0.00 0.00; N(X) 1.27 -1.18 0.17; N(Y) -0.74 -1.14 -1.21; H(H) 0.30 -1.66 -0.70; C 0.16 1.56 1.04; N 0.89 0.43 -1.62; N -1.38 -0.88 1.16; H -0.64 -0.75 -2.13; H -1.72 -1.33 -1.06; N -2.17 1.24 -0.82; Si -1.67 2.06 0.64; B 0.68 1.70 -2.17; B 1.40 -0.62 -2.57; H -2.94 0.59 -0.75; Si 2.88 -0.92 -0.64; Si 1.97 -2.25 1.31; Si -2.40 -2.26 0.59; H 1.49 -2.85 -1.74; N 2.24 -1.25 2.72; N 2.66 -1.27 -2.31; N -1.27 -3.52 0.07; N -3.38 -2.05 -0.85; N 3.36 -2.30 0.29; Si -0.73 -3.73 -1.62; N 0.97 -3.72 -1.77; N 1.32 -3.83 1.25; N -1.61 -2.78 -2.85; Si -3.19 -1.94 -2.53", "rates": {"25 °C": {"log10_prefactor_per_s": 15.4, "log10_rate_once_there_per_s": -9.1, "log10_rate_at_1_bar_per_s": -66.6, "its_range_over_the_methods": [-71.7, -60.1], "free_energy_of_reaction_eV": 3.33}, "400 °C": {"log10_prefactor_per_s": 14.3, "log10_rate_once_there_per_s": 3.4, "log10_rate_at_1_bar_per_s": -27.3, "its_range_over_the_methods": [-29.5, -24.3], "free_energy_of_reaction_eV": 4.02}, "900 °C": {"log10_prefactor_per_s": 14.0, "log10_rate_once_there_per_s": 7.8, "log10_rate_at_1_bar_per_s": -13.7, "its_range_over_the_methods": [-15.0, -12.1], "free_energy_of_reaction_eV": 4.9}}}}], "run_times": ["r²SCAN+rVV10 relaxation of the film alone, in VASP, 3 runs (124 atoms): 231 to 258 s each on 16 vCPUs (AMD EPYC, Intel Xeon).", "a search for the reaction's paths with the learned potential PET-MAD and D3(BJ), 3 runs (128 atoms): 4,229 to 5,610 s each on 8 vCPUs (AMD EPYC, Intel Xeon).", "r²SCAN+rVV10 search for the saddle and its two sides, in VASP, with the learned potential PET-MAD choosing the steps, 5 runs (128 atoms): 1,301 to 2,744 s each on 16 vCPUs (AMD EPYC, Intel Xeon).", "r²SCAN+rVV10 relaxation of the products, in VASP, with the learned potential PET-MAD choosing the steps, 5 runs (128 atoms): 211 to 366 s each on 16 vCPUs (AMD EPYC, Intel Xeon).", "single points in r²SCAN+rVV10, then rev-vdW-DF2, then r²SCAN, then PBE0-D3(BJ), in VASP, 19 runs (4 to 128 atoms): 165 to 1,494 s each on 16 vCPUs (AMD EPYC, Intel Xeon).", "r²SCAN+rVV10 vibrations of the reacting atoms, by finite differences, in VASP, 20 runs (124 to 128 atoms): 531 to 1,913 s each on 16 vCPUs (AMD EPYC, Intel Xeon).", "r²SCAN+rVV10 single points with no spin, opposed spins and as a triplet, in VASP, 10 runs (128 atoms): 371 to 1,196 s each on 16 vCPUs (AMD EPYC, Intel Xeon).", "r²SCAN+rVV10 relaxation of the film once the gas is taken out, in VASP, with the learned potential PET-MAD choosing the steps, 5 runs (124 atoms): 236 to 505 s each on 16 vCPUs (AMD EPYC, Intel Xeon).", "r²SCAN+rVV10 relaxation and vibrations of the free gas, in VASP (4 atoms): 650 s on 16 vCPUs (Intel Xeon)."]}